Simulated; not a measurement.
{"formula": "Y4PdZn2Al", "space_group": "R-3m", "property": "orbital make-up of the electronic states", "method": {"name": "r²SCAN, with Löwdin's projections of the states", "program": "our DFT code", "known_error": "In our tests on 61 crystals, our DFT code and VASP agreed within 0.05 eV on a centre and 1 point on a share nine times in ten, but another choice of orbitals often changes a share by 10 to 60% of itself, and typically moves a centre by 0.1 eV, or by 0.3 for an early metal's d and 0.7 for a metal's p."}, "notes": ["Our DFT code projects the states on free atoms' orbitals, made orthogonal by Löwdin's method, and our own script averages over energy, so counts and shares are approximate.", "A shell's centre is the mean energy of the middle 80% of its filled states, over all its element's atoms, and its marks are the means around their 10% and 90% points. Its count includes its share of the bonds, so a formally empty shell has one too.", "In our tests against measurement (in arXiv:1505.05245 and arXiv:2007.11150), r²SCAN put the d states of Zn and Cd 1.6 to 3.2 eV too high.", "Energies are from the Fermi level, and states are counted down to −12 eV, or −17 for Y 4d, Zn 3d and Al 3p. A shell may have gaps between its marks, so its centre is a mean and needn't be a level. Weight in a distant band can pull a mark far out, and the centre too.", "Densities of states are of both spins, and are converged to about 5%, except beside narrow peaks and in dips. Those at the Fermi level are averaged over about 0.1 eV, so beside a steep edge they take in its tail.", "The rest of the states lies in shells that aren't named, such as most elements' outer s, or in no orbital, as between the atoms. Most metals' empty p shells aren't projected on, so their neighbours' counts and shares take in part of that weight.", "The d shell of Y is wide enough to take in part of the neighbours' states, so its weight in the filled states and at the Fermi level can be too high."], "values": {"filled_shells": {"Y 4d": {"electrons_per_atom": 2.3, "centre_eV": -1.98, "lower_mark_eV": -4.7, "upper_mark_eV": -0.3}, "Pd 4d": {"electrons_per_atom": 9.3, "centre_eV": -3.4, "lower_mark_eV": -3.8, "upper_mark_eV": -2.8}, "Zn 3d": {"electrons_per_atom": 9.9, "centre_eV": -7.33, "lower_mark_eV": -7.4, "upper_mark_eV": -7.3}, "Al 3p": {"electrons_per_atom": 2.6, "centre_eV": -1.96, "lower_mark_eV": -4.6, "upper_mark_eV": -0.7}}, "states_at_the_fermi_level_per_eV_per_atom": 0.56, "mean_states_per_eV_per_atom_in_ranges_from_the_fermi_level": {"−1.5 to 0 eV": 0.59, "−0.3 to 0 eV": 0.58, "0 to 0.3 eV": 0.56, "0 to 1.5 eV": 0.75}, "shares_at_the_fermi_level_percent": {"Y 4d": 67, "Al 3p": 7, "Pd 4d": 4, "Zn 3d": 1, "the rest": 21}, "states_at_the_fermi_level_per_eV_per_atom_of_its_element": {"Y 4d": 0.76, "Pd 4d": 0.17, "Zn 3d": 0.012, "Al 3p": 0.33}}, "structure": {"cell": {"a": 5.036, "c": 24.603}, "sites": [["Y", "6c", 0, 0, 0.1215], ["Y", "6c", 0, 0, 0.3722], ["Pd", "3a", 0, 0, 0], ["Zn", "6c", 0, 0, 0.2454], ["Al", "3b", 0, 0, 0.5]], "relaxed_in": "r²SCAN", "starting_structure": "a calculated one from the Alexandria database"}, "ground_state": {"method": "r²SCAN", "program": "our DFT code", "energy_above_hull_meV_per_atom": 16, "magnetic_order": "none"}, "notes_on_the_results": {"notes": ["Within 1.5 eV of the Fermi level the density of states, per eV and atom and averaged over about 0.1 eV, is highest (1.20) at the upper end of that range. Within 1.5 eV of the Fermi level it is lowest (0.36) at +0.95 eV."]}, "run_times": {"this_property": ["Our DFT code, r²SCAN single point with density of states (8 atoms, 8×8×8 k-mesh, 15×15×15 k-mesh for the density of states): 23 s on 16 vCPUs (AMD EPYC)."]}}